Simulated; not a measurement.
{"formula": "Tm3InS6", "space_group": "Pnnm", "property": "refractive index and optical absorption", "method": {"name": "r²SCAN by independent particles, moved to HSE06's gap, without excitons, local fields, phonons or spin–orbit coupling", "program": "our DFT code", "known_error": "We have no test with 4f electrons held in the core, and in our tests on 54 other crystals with direct gaps over 1.2 eV, it missed the refractive index measured below the gap by 3% on average."}, "notes": ["The 4f electrons of Tm are held in the core, so every transition from or to them is missing, and the real crystal can absorb light below these onsets.", "Spin–orbit coupling, which is left out, may lower the onsets.", "The onsets share the error of HSE06's gap. In our tests on six semiconductors with 4f electrons in the core, HSE06's gap was narrower than the measured one, mostly an edge of absorption, by 0.35 eV on average and by up to 0.6.", "The remaining notes are on the crystal's structure and ground state.", "Tm is calculated as trivalent, with its 4f electrons held in the core, so their moment and levels are left out. Its PAW file is pslibrary's, regenerated with an added f projector that was set by agreement with VASP.", "Tm's empty 4f level may really lie below the conduction band, and narrow the gap.", "The gap in r²SCAN is typically 20 to 30% too narrow, by our tests."], "caution": "Some of these results are doubtful; see the notes after them.", "structure": {"cell": {"a": 13.333, "b": 16.329, "c": 3.788}, "sites": [["Tm", "4g", 0.2492, 0.1079, 0], ["Tm", "4g", 0.3101, 0.8541, 0], ["Tm", "4g", 0.4618, 0.2749, 0], ["In", "2a", 0, 0, 0], ["In", "2c", 0, 0.5, 0], ["S", "4g", 0.1115, 0.8806, 0], ["S", "4g", 0.1132, 0.2544, 0], ["S", "4g", 0.1821, 0.7126, 0], ["S", "4g", 0.1938, 0.479, 0], ["S", "4g", 0.4028, 0.5881, 0], ["S", "4g", 0.4806, 0.1058, 0]], "relaxed_in": "r²SCAN", "starting_structure": "a calculated one from the Materials Project"}, "values": {"refractive_index_at_long_wavelengths": 2.67, "electronic_permittivity": 7.11, "refractive_index_at_589_nm": 2.87, "refractive_index_at_589_nm_by_polarisation": {"along a": 2.82, "along b": 2.96, "along c": 2.84}, "birefringence_at_long_wavelengths": 0.091, "birefringence_at_589_nm": 0.139, "abbe_number": null, "onset_of_direct_absorption_at_1_per_μm_eV": 2.51, "onset_above_band_gap_eV": 0.66, "onset_of_direct_absorption_at_10_per_μm_eV": 3.49, "direct_absorption_at_589_nm_per_μm": 0.17, "efficiency_of_an_ideal_solar_cell_0.5_μm_thick_by_direct_absorption_percent": 11.6}, "ground_state": {"method": "r²SCAN", "program": "our DFT code", "energy_above_hull_meV_per_atom": 33, "magnetic_order_without_4f_moments": "none"}, "notes_on_the_results": {"notes": ["Every transition is moved up by 0.46 eV, which makes the least direct gap 1.85 eV, as in HSE06. That is also its band gap.", "The transition across r²SCAN's least direct gap, at Γ, is forbidden or nearly so: its Kane energy 2|p|²/m is under 0.01 eV. The first transition at that point whose mean Kane energy is 1 eV or more lies 1.66 eV higher.", "Direct absorption that is under 1 per μm, but can still matter in a thick piece, begins at the least direct gap of 1.85 eV.", "Some polarisation reaches 1 per μm at 2.40 eV, and at 2.59 eV all of them do, a spread of 0.19 eV. By axis, it is first reached at 2.54 eV along a, 2.40 eV along b and 2.59 eV along c.", "Up to 9 eV, the mean ε₂, smoothed by 0.1 eV, has a peak of 12 at 5.8 eV.", "Light of 589 nm lies above the direct gap, so the index there is the real part of a complex one, which we haven't tested and which can change fast with the wavelength. The mean index rises by 0.2227 from 656 to 486 nm, for an Abbe number of 8.4, which doesn't count, since the crystal absorbs at or near those wavelengths.", "Sunlight (AM1.5G) offers 18.4 mA/cm² above the band gap of 1.85 eV, of which a film 500 nm thick on a mirror, with no reflection at its front, absorbs 8.2. With only the radiative loss of a perfect absorber with that gap, a film's efficiency would be 11.6%.", "The remaining notes are on the crystal's structure and ground state.", "The crystal's relaxation began in space group P2_12_12 with 40 atoms in the primitive cell, and ended within 0.03 Å of the higher symmetry of space group Pnnm."]}, "run_times": {"this_property": ["Our DFT code, HSE06 single point with band energies (40 atoms, 10 k-points, bands at 5 k-points): 8.2 min on 32 vCPUs (AMD EPYC).", "Our DFT code, r²SCAN single point with independent-particle optics (40 atoms, 24 k-points, 381 bands, k·p interpolation between the k-points): 92 s on 16 vCPUs (AMD EPYC).", "Our DFT code, r²SCAN single point with independent-particle optics (40 atoms, 24 k-points, 1 k-point for the optics, 116 empty bands): 46 s on 16 vCPUs (AMD EPYC).", "Together these used 5.0 vCPU-hours."]}}